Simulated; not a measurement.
{"formula": "Pd3In", "space_group": "Pm-3m", "property": "surface energy and work function", "of": {"face": "(1 1 0)", "termination": "half a plane of Pd, with PdIn at 1.41 Å beneath it as cut"}, "method": {"name": "r²SCAN on a slab", "program": "dft", "known_error": "In our r²SCAN tests, work functions were 0.2 eV too low on average and up to 0.7 (37 faces of 16 crystals), and five elements' mean surface energies within 21% of measurement; compounds' are untested."}, "notes": ["The surface stress is rough: in our test on one face of a metal, it went from 0.8 to 1.9 N/m with the mesh and the thickness.", "The cut leaves half of one plane on each side, and a face that ends in a whole plane can have very different values.", "The cut breaks 26.5 Pd–In (2.83 Å) and 26.5 Pd–Pd (2.83 Å) bonds per nm², for the two new faces together.", "The slab is bare and stoichiometric. A learned potential (PET-OMat) chose its cut and starting positions, from which r²SCAN relaxed it. A reconstruction may have been missed, and no other thickness was tried.", "The remaining notes are on the crystal's structure and ground state.", "A real form can lie above another if it is made at high pressure or temperature. DFT can also misrank two forms, as r²SCAN puts rutile above anatase, and hcp Co above bcc."], "caution": "The crystal's structure or ground state is in some doubt; see the notes after the results.", "structure": {"cell": {"a": 3.999}, "sites": [["Pd", "3c", 0, 0.5, 0.5], ["In", "1a", 0, 0, 0]], "relaxed_in": "r²SCAN", "starting_structure": "a calculated one from the Materials Project", "slab": {"atoms": 48, "thickness_A": 17.0, "surface_cell": {"a": 5.66, "b": 8.0, "gamma": 90.0}}}, "values": {"surface_energy_J_per_m2": 1.45, "work_function_eV": 4.52, "tensile_surface_stress_averaged_over_directions_N_per_m": 1.1, "outer_atoms_move_out_from_slab_middle_A": {"Pd": -0.21}}, "ground_state": {"method": "r²SCAN", "program": "dft", "energy_above_hull_meV_per_atom": 30, "magnetic_order": "none"}, "notes_on_the_results": {"notes": ["Another cut of this face gives 1.47 J/m², as the mean of its two sides.", "The remaining notes are on the crystal's structure and ground state.", "The crystal lies 30 meV per atom above another structure of this formula, one from the Materials Project in space group I4/mmm."]}, "run_times": {"this_property": ["The learned potential PET-OMat, first guess at the structure, which DFT may not use (4 atoms): 8 s on 4 vCPUs (AMD EPYC).", "The learned potential PET-OMat, screening and relaxations of candidate slabs, 3 runs (at most 112 atoms): from 27 s (1 face) to 62 s (8 faces) on 16 vCPUs (AMD EPYC), summing to 2.1 min.", "r²SCAN relaxation in a fixed cell, 4 runs (cell with vacuum, 4 steps): from 46 s (16 atoms, 100 k-points) to 6.0 min (48 atoms, 35 k-points) on 16 vCPUs, summing to 14 min.", "r²SCAN single point, 3 runs (cell with vacuum): from 16 s (28 atoms, 100 k-points) to 1.7 min (48 atoms, 70 k-points) on 16 vCPUs (AMD EPYC), summing to 2.8 min.", "r²SCAN single point, 5 runs: from 18 s (4 atoms, 3,332 k-points) to 2.9 min (16 atoms, 196 k-points, cell with vacuum) on 4 vCPUs (Intel Xeon), summing to 7.6 min.", "Together these used 5.5 vCPU-hours.", "These runs were for 4 cuts of its faces together."]}}